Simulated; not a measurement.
{"formula": "La2Ir4CuSn3", "space_group": "P-4m2", "property": "optical response and colour of a metal", "method": {"name": "r²SCAN", "program": "dft", "known_error": "In our tests on 21 metals, its reflectance near 633 nm missed the measured one by 4 percentage points in the median, but by 19 to 28 in copper, TiN and AuAl₂, and in an earlier test by 38 in VN."}, "notes": ["The spectrum is that of independent particles, without local fields or spin–orbit coupling. The free electrons' damping isn't calculated, but taken as 0.1 eV. The transitions between bands are smeared by 0.1 eV, and their lifetimes, which would smooth peaks and dips, are left out.", "A reflectance is a flat surface's at normal incidence, and the colour is that of its mirror reflection in daylight. They and ε are means over polarisations. The film is free-standing and has that mean ε, and the sunlight is AM1.5G. The sphere is far smaller than the wavelength, and a value for a range is a mean over photon energy.", "r²SCAN misplaces the f levels of La, so the transitions from or to them are unreliable.", "The lowest plasmon is taken as the first energy at which ε₁ rises through zero with an ε₂ under 2, or under 5 if that zero is sharp. The strongest peak of energy loss can lie far higher. Over 8 eV ε₁ often grazes zero, so the plasmon can be many eV wide, and another zero could have counted. Its energy hasn't been tested against measurement."], "values": {"unscreened_plasma_energy_of_free_electrons_eV": 3.25, "least_unscreened_plasma_energy_over_polarisations_eV": 2.3, "polarisation_of_plasmon_and_onset": "across c", "lowest_plasmon_eV": 14.08, "interband_onset_eV": null, "reflectance_percent": {"450 nm": 50, "550 nm": 49, "633 nm": 54, "650 nm": 56}, "permittivity_at_633_nm": {"ε1": -2.1, "ε2": 18}, "interband_ε2": {"0.5 eV": 55, "0.75 eV": 34, "1 eV": 24, "1.25 eV": 31, "1.5 eV": 28, "2 eV": 17, "3 eV": 12, "5 eV": 8.1}, "plasmonic_quality_−ε1/ε2_at_633_nm": 0.12, "colour_CIELAB": {"L*": 76, "a*": 2, "b*": 0, "C*": 2}, "sunlight_absorbed_by_an_opaque_piece_percent": 45, "daylight_through_a_10_nm_film_percent": 26, "width_of_hyperbolic_range_eV": 0.0, "absorption_of_a_small_sphere_in_water_um2_per_um3": {"400 to 700 nm": 17, "700 to 1350 nm": 4.7}, "mean_interband_ε2_from_800_to_2500_nm": 33}, "structure": {"cell": {"a": 4.352, "c": 11.082}, "sites": [["La", "2g", 0, 0.5, 0.2587], ["Ir", "1a", 0, 0, 0], ["Ir", "1b", 0.5, 0.5, 0], ["Ir", "2g", 0, 0.5, 0.6335], ["Cu", "1c", 0.5, 0.5, 0.5], ["Sn", "1d", 0, 0, 0.5], ["Sn", "2g", 0, 0.5, 0.8692]], "relaxed_in": "r²SCAN", "starting_structure": "a calculated one from the Alexandria database"}, "ground_state": {"method": "r²SCAN", "program": "dft", "energy_above_hull_meV_per_atom": 61, "magnetic_order": "none"}, "notes_on_the_results": {"notes": ["The free electrons' plasma energy is 3.25 eV (3.6 across c and 2.3 along c). The plasmon is given for light polarised across c, where the crystal conducts best. That polarisation's ε₁ first rises through zero at 0.82 eV, but with an ε₂ of 18 that is too damped to count as a plasmon. The lowest zero that is sharp, or has little loss, is the plasmon at 14.08 eV.", "For light polarised across c, the ε₂ of the transitions between bands is already over 1 at 0.3 eV, the lowest energy that is looked at, so no onset is given. A clear window, in which it stays under 1 just above the plasmon, is looked for only where the plasmon lies under 5 eV.", "At 633 nm, depending on the polarisation, it reflects 56% across c and 51% along c, a contrast of 5 points.", "The absorption of a small sphere of it in water has no strong, clear peak between 0.5 and 5 eV, but rises to 50 μm² per μm³ by 5 eV. The sphere's plasmon needs ε₁ near −3.5 and a small ε₂.", "From 0.82 eV to 1.56 eV, ε₁ is negative for one polarisation and positive for another, and that is the widest of several such stretches. But to count as hyperbolic it has to be larger in size than ε₂ in both, and no such range is 0.05 eV wide. Within that stretch it comes nearest at 0.92 eV, where ε is 9.2 + 17i across c and −10 + 44i along c."]}, "run_times": {"this_property": ["r²SCAN single point with independent-particle optics (10 atoms, 294 k-points, 147-point k-mesh for the optics, 183 bands, k·p interpolation between the k-points): 2.8 min on 4 vCPUs (Intel Xeon)."]}}